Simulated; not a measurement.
{"fragment": "SiH3SiHSiH3", "formula": "Si3H7", "covered_by": "(EtCp)*, 3 in the cell, or 1.9 a nm²", "abbreviations": {"EtCp": "ethylcyclopentadienyl, C7H9"}, "face": "CoSi(100)", "about": "Part of a network of reactions for the thermal atomic layer deposition of CoSi on itself. The slab was cut from the crystal at rev-vdW-DF2's lattice (a = 4.419 Å), and is 7.5 Å thick, with its lowest 50% of atoms held and Co and Si outermost. In rev-vdW-DF2 it had the lowest surface energy, by only 1 to 3%, of 29 endings of 6 low-index faces that aren't polar, each in its smallest cell, at chemical potentials midway between those of the film's equilibria with its two neighbouring solids. In rev-vdW-DF2's tests of this slab with Cl, CO and an adatom, a finer k-mesh than the energies' moved an energy of adsorption by up to 0.008 eV (0.5%), a wider cell (where the site was the same) by 0.005 eV (0.3%), and more held layers by 0.01 eV (0.7%), where the percentages are of those energies' mean size. The clean slab has no moment in rev-vdW-DF2, but r²SCAN+rVV10 has a magnetic state that is 20 meV an atom lower, which isn't used.", "method": "Plane-wave PAW DFT in our DFT code. rev-vdW-DF2 made the structures and vibrations, from starts that learned potentials proposed, and r²SCAN+rVV10, optB88-vdW and RPBE are single points on those structures. optB88-vdW is close kin to rev-vdW-DF2, so their agreement shows little. RPBE has no dispersion, so it binds large fragments too weakly, to the slab and to each other. A star marks what is adsorbed. Energies are electronic, with no zero-point energy unless they say so. PET-MAD ran with D3 dispersion. The slab is Co64Si64, with its lowest 64 atoms held, in a cell of 1.56 nm² by 25 Å, with a dipole correction. Its k-mesh is 2×2 shifted for structures and 2×2 shifted for energies, which are extrapolated from a Gaussian smearing of 0.2 eV. Each energy had a search for lower electronic states. rev-vdW-DF2's also tested for a magnet, and the other methods have spin only where it found one. In a bond or a structure the slab's atoms are marked (s) and the layer's (l), and z is from the slab's highest atom under the layer alone. Atoms count as bonded within 1.22 times the sum of their covalent radii plus 0.1 Å, and hollows of different stacking aren't told apart. Wavenumbers are with the slab held still, so by the reduced mass the stretch of a bond to one of its atoms is too low, by up to about half where that atom is much the lighter. The layer is held still too, so the stretch of a heavy atom's bond to one of its light atoms can be several times too low. The layer's copies are spectators, and whatever the equation names is added to them. Every structure has that same count, which stay whole on the slab but are arranged anew, and its energy is taken against the layer alone, as its own search arranged it, which needn't be the lowest way. What is added can squeeze the spectators into the rest of a small cell, which can cost more than on a wide face at this coverage. Only a metal atom that is added, bare or in a complex, may bond to spectators, and not if one of its ligands is their like. Any other bond to one counts as another species, and so as another step. Whether such a layer would form, or last at a process's temperature, isn't tested here.", "the_layer_alone_in_rev-vdW-DF2": {"copies_by_their_bonds": {"C to 1 Co (×2); C to 1 Si": 3}}, "known_errors": ["Against 9 binding energies of H, O and small molecules on Ru, Rh and Ir, derived from measurements, the mean absolute error was 0.33 eV (29% of the mean size) in rev-vdW-DF2, 0.49 (43%) in r²SCAN+rVV10, 0.33 (29%) in optB88-vdW and 0.29 (25%) in RPBE. In rev-vdW-DF2, all of them were too strong. RPBE's error is mostly that of NH₃ and two alkanes, which it binds too weakly or not at all. In rev-vdW-DF2, 7 differences between them of over 0.2 eV (0.61 on average) were 25% off, and 100% had the right sign. So rev-vdW-DF2 missed our pass mark (0.2 eV and 25%, with differences under 50% off and 85% right in sign). Trends between faces are barely tested. No measured case had a halogen, a precursor or a large ligand, or was on Mo or a compound.", "That check is of clean faces. Among spectators only two values were checked, water's binding among O on Ru and CO's barrier to burning among O on Rh (with 0.44 of a layer, against the measured 0.5), and the mean absolute error was 0.18 eV (20% of the mean size) in rev-vdW-DF2, 0.33 (37%) in r²SCAN+rVV10, 0.18 (21%) in optB88-vdW and 0.27 (30%) in RPBE. These are too few for a pass.", "A lower arrangement may exist. A fragment that is no step's reactant has seldom had such a start.", "Of 161 random states and tops on covered faces, a search twice as long from another seed found one lower by over 0.1 eV for 29 (18%), by 1.12 eV at most, and only a higher one for 25. It found one for 1 of the 2 that had none.", "In 14 random cases with no spin in the narrower cells, VASP's r²SCAN+rVV10 gave the saddles' heights over their two ends within 0.008 eV of this program's on average (1.0% of their mean size), and 0.04 eV at worst."], "search": "The learned potential PET-MAD relaxed 72 starts, and then 48 changes to the lowest. Some were set aside, as it bonded to a spectator (13 starts); it broke up (4 starts). Another learned potential relaxed the lowest again. DFT relaxed 4 of the proposed structures.", "reaction": "3 SiH4(g) → SiH3SiHSiH3* + 2.5 H2(g)", "its_energy_eV": {"covered": {"rev-vdW-DF2": -2.92, "r²SCAN+rVV10": -3.32, "optB88-vdW": -2.55, "RPBE": -1.25, "range": "2.07 eV, 82% of their mean size (0.77 eV without RPBE)", "signs": "agree"}, "clean": {"rev-vdW-DF2": -3.5, "r²SCAN+rVV10": -3.95, "optB88-vdW": -3.07, "RPBE": -2.16}}, "rise_from_the_clean_face_eV": {"rev-vdW-DF2": 0.58, "r²SCAN+rVV10": 0.63, "optB88-vdW": 0.52, "RPBE": 0.92, "range": "0.40 eV, 60% of their mean size (0.11 eV without RPBE)", "signs": "agree"}, "in_rev-vdW-DF2": {"bonded": "Si to 1 Co and 1 Si; H to 1 Co (×3); Si to 2 Co and 3 Si; Si to 1 Co", "bonded_on_the_clean_face": "Si to 1 Co and 1 Si; H to 1 Co (×3); Si to 2 Co and 3 Si; Si to 1 Co", "bonds_to_the_slab_Å": {"Si1–Co(s)": [2.29], "Si1–Si(s)": [2.72], "H2–Co(s)": [1.53], "Si5–Co(s)": [2.28, 2.4], "Si5–Si(s)": [2.76, 2.82, 2.89], "H6–Co(s)": [1.56], "Si7–Co(s)": [2.31], "H9–Co(s)": [1.54]}, "own_bonds_Å": {"Si1–H2": 1.81, "Si1–H3": 1.5, "Si1–H4": 1.5, "Si1–Si5": 2.42, "Si5–H6": 1.83, "Si5–Si7": 2.37, "Si7–H8": 1.51, "Si7–H9": 1.87, "Si7–H10": 1.51}, "bader_charge_e": -0.06, "bader_charges_e": {"Si1": 1.61, "Si5": 0.29, "Si7": 1.57}, "work_function_eV": {"the_layer_alone": 4.06, "with_it": 4.26}, "wavenumbers_cm-1": "102 137 162 190 209 236 270 364 394 407 429 450 456 472 539 631 643 655 697 701 839 895 908 1653 1766 1792 2050 2061 2072 2124", "to_the_nearest_spectators_Å": ["H4–H(l) 2.22", "H10–H(l) 2.51", "Si1–H(l) 2.96"], "structure_Å": "Si1 0.00 0.00 1.96; H2 0.61 1.61 1.38; H3 1.15 -0.28 2.89; H4 -1.06 0.57 2.86; Si5 -0.88 -2.15 1.30; H6 -2.69 -1.90 1.50; Si7 0.01 -4.20 2.07; H8 -0.88 -4.91 3.07; H9 0.57 -5.82 1.33; H10 1.29 -3.90 2.82; Si(s) 1.35 -1.04 -0.16; Co(s) 0.32 1.09 -0.03; Co(s) -0.27 -2.62 -0.97; Si(s) -1.32 -0.37 -0.85; Si(s) -1.89 -4.23 -0.20; Co(s) -2.71 -2.04 -0.06; Co(s) 0.29 -5.14 -0.02; H(l) -3.19 0.60 2.23; H(l) 3.62 -4.73 2.39; H(l) 0.27 2.08 4.05"}, "notes": ["Some of the clean face's values are from a cell of another width."], "run_times": ["a search for a fragment's layers with the learned potential PET-MAD (288 atoms): 15,707 s on 16 vCPUs (AMD EPYC).", "anneals by molecular dynamics, and relaxations with a learned potential, and not DFT (176 atoms): 137 s on one shared H100.", "relaxations with a learned potential, and not DFT, 2 runs (176 to 186 atoms): 2 to 3 s each on one shared H100.", "rev-vdW-DF2 relaxation of a slab in our DFT code, 8 runs (176 to 186 atoms): 210 to 622 s each on 16 vCPUs (AMD EPYC, Intel Xeon).", "rev-vdW-DF2 single point on a slab in our DFT code, with a search for lower electronic states, 4 runs (176 to 186 atoms): 99 to 3,667 s each on 16 vCPUs (AMD EPYC, Intel Xeon).", "a search for a fragment's poses with the learned potential PET-MAD (138 atoms): 838 s on 16 vCPUs (AMD EPYC).", "a search for a fragment's poses among spectators with the learned potential PET-MAD (186 atoms): 1,216 s on 16 vCPUs (AMD EPYC).", "r²SCAN+rVV10 single point on a slab in our DFT code, with a search for lower electronic states, 2 runs (176 to 186 atoms): 273 to 277 s each on 16 vCPUs (AMD EPYC).", "optB88-vdW single point on a slab in our DFT code, with a search for lower electronic states, 2 runs (176 to 186 atoms): 111 to 184 s each on 16 vCPUs (Intel Xeon).", "RPBE single point on a slab in our DFT code, with a search for lower electronic states, 2 runs (176 to 186 atoms): 51 to 59 s each on 16 vCPUs (AMD EPYC, Intel Xeon).", "rev-vdW-DF2 force constants of an adsorbate by finite differences in our DFT code, 2 runs (186 atoms): 746 to 2,160 s each on 16 vCPUs (AMD EPYC, Intel Xeon)."]}